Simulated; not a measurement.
{"material": "amorphous SiO₂/largely crystalline HfO₂ with an oxide layer of 50% Y and 50% Zr", "family": "dipole layers between amorphous silica and largely crystalline hafnia", "design": {"dopant": "Y", "codopant": "Zr", "share": 50}, "added_cations_1e14_per_cm2": {"Y": 3.63, "Zr": 3.63}, "method": "Learned potentials made this structure. NEP89 quenched the two films, and PET-MAD relaxed them, and then, with every mass set to 25 u, melted the middle of the stack at 5000 K, held it at 3200 K for 4.5 ps, cooled it to 1400 K in 9 ps and then to 100 K, and relaxed it. r²SCAN at 500 eV (PAW, Γ point, dipole correction) then relaxed it for up to 12 steps, towards 0.12 eV/Å. Atoms tagged 0 stayed where the potentials put them, and those tagged 2 moved as one body. The undoped stacks' and crystalline oxides' values were calculated beforehand in the DFT code, with the same PAW files. A threshold shift is the vacuum step of a blank, which is the same stack with a layer of HfO₂, less this stack's.", "check_against_measurements": "This method missed its check: for six elements, differences between mean shifts were 0.32 V off, where 0.25 was allowed and predicting no change gives 0.44. That supports a large change's direction, and not its size. The other quantities are unchecked. Measured with Y alone, in other stacks: −0.14 V for 0.1 nm of its oxide, and −0.22 V for 0.7 nm (Zheng et al., IEEE Transactions on Electron Devices, 2022). No measured shift was compared for Zr.", "limits": "There is no silicon channel, gate metal or fixed charge, and the layer was put at the interface by hand. The potentials have no explicit long-range electrostatics. PET-MAD's energies favour large dipoles more than r²SCAN's do, so it probably exaggerates differences between layers. The slab's free faces can set its gap. The melt's height is fixed by an assumed volume for each oxide, which the added thickness mostly repeats.", "note": "This is one small glass. Its step scatters from glass to glass by 0.6 to 1.2 V, depending on the layer, so only the mean of many is a prediction. A state's shares are as the DFT code divides it among the atoms, and another division would give other shares.", "zero_of_the_shifts": "The blank only adds HfO₂ to HfO₂, which should shift nothing, yet its vacuum step lies 0.26 ± 0.05 V from that of the stack with no layer, for an unknown cause. So the zero of these shifts is unsure by about that much, and those from the blank were mostly more negative than the measured ones.", "threshold_shift_of_all_cells_V": {"mean": -0.286, "standard_error": 0.068, "cells": 128, "mean_from_the_stack_with_no_layer": -0.021}, "r2SCAN": {"vacuum_step_hafnia_less_silica_eV": -1.619, "slab_gap_eV": 4.163, "highest_filled_state_shares": {"O": 0.94, "Si": 0.0, "Hf": 0.01, "Y": 0.02, "Zr": 0.02}, "lowest_empty_state_shares": {"O": 0.4, "Si": 0.0, "Hf": 0.6, "Y": 0.0, "Zr": 0.0}, "threshold_shift_V": 0.517, "largest_force_left_eV_per_angstrom": 0.105, "dopants": {"Y": {"effective_coordination_number": 5.29, "oxygen_bond_angstrom": 2.291, "share_of_its_oxygens_on_Si": 0.3, "share_of_its_oxygens_on_Hf": 0.7}, "Zr": {"effective_coordination_number": 5.23, "oxygen_bond_angstrom": 2.079, "share_of_its_oxygens_on_Si": 0.33, "share_of_its_oxygens_on_Hf": 0.57}}, "Si_O_Si_bridges": 43, "oxygens_on_one_Si": 10, "O_O_bonds": 0}, "structure_from_the_learned_potentials": {"cell_angstrom": [10.5, 10.5, 29.0], "elements": "O Si O Si O O Si Si O Si O Si O O O O Si O O O O Si Si O O O Si O O O O O Si O O O O Si O O O O Si O O Si Si Si O O O Si O O Si O O O O O O Si Si O O O O O Si Si Si Si O O O O O Hf O Hf O Hf O O O O Hf O O O Hf O O O Hf Hf O O O O O Hf O O O Hf O O O O O Hf Hf Hf Hf Hf Hf O O Hf O O O O Hf Hf O Hf O O Hf O Hf O O O O Hf Hf Hf O O O O Y Y O O Y O Zr O Zr O O Zr Y O O O Zr O O O O O", "tags": "1100011110000011101010000110011010101000100101000000110010011111111111001212111211112212122112111112212212221221121221222122121222221111221212111111111111111111111111", "positions_angstrom": [[5.254, 3.595, 11.388], [6.334, 2.459, 11.004], [5.775, 4.204, 5.373], [0.482, 7.724, 6.017], [7.397, 4.171, 7.383], [2.745, 4.218, 9.957], [6.899, 10.25, 11.21], [9.002, 7.666, 15.404], [9.479, 4.282, 11.228], [7.151, 4.893, 5.936], [1.87, 5.605, 8.252], [2.647, 4.184, 8.262], [4.549, 8.046, 6.275], [10.038, 4.964, 7.248], [6.805, 2.603, 9.461], [1.065, 5.74, 11.704], [5.933, 7.135, 9.662], [0.224, 9.252, 5.472], [7.469, 7.685, 9.579], [6.677, 8.81, 7.387], [7.566, 2.724, 11.974], [1.114, 0.074, 5.925], [10.056, 5.0, 5.617], [2.691, 8.866, 8.178], [0.391, 0.531, 7.293], [2.686, 2.808, 16.723], [5.237, 5.08, 11.991], [0.072, 7.45, 7.592], [1.223, 1.496, 5.144], [10.076, 6.182, 9.681], [0.471, 10.038, 11.672], [8.544, 4.627, 5.113], [3.248, 8.406, 9.654], [0.797, 4.043, 5.137], [2.437, 1.184, 12.087], [3.434, 2.932, 5.428], [6.883, 10.24, 9.593], [5.918, 7.465, 6.906], [4.088, 4.281, 7.527], [10.306, 6.548, 5.135], [0.039, 7.148, 15.5], [8.363, 1.619, 7.478], [0.286, 5.98, 8.273], [10.104, 1.977, 12.177], [2.669, 10.062, 5.978], [9.038, 3.205, 12.328], [9.507, 0.617, 8.1], [7.537, 9.067, 8.733], [5.611, 6.534, 8.198], [2.092, 7.518, 5.965], [8.942, 9.605, 8.205], [4.738, 3.371, 6.331], [5.854, 0.974, 11.485], [9.863, 1.048, 9.657], [7.131, 2.637, 7.868], [1.788, 3.089, 7.39], [8.544, 8.544, 16.704], [5.706, 2.26, 7.101], [6.842, 6.506, 5.969], [6.01, 5.478, 13.365], [4.867, 8.351, 9.764], [9.872, 0.643, 11.247], [2.501, 5.533, 10.966], [5.864, 6.115, 10.902], [3.62, 5.392, 12.224], [2.813, 6.942, 10.222], [2.684, 9.278, 13.174], [2.755, 9.595, 10.565], [2.095, 10.122, 11.924], [9.968, 5.816, 11.247], [1.808, 2.898, 5.753], [3.081, 8.616, 6.612], [5.462, 0.111, 20.226], [2.02, 9.058, 23.883], [6.526, 1.822, 15.714], [5.52, 9.055, 23.879], [7.535, 5.236, 18.04], [9.231, 4.161, 18.331], [0.528, 8.135, 18.32], [3.771, 2.658, 23.446], [3.32, 3.594, 19.382], [3.967, 1.818, 19.757], [10.496, 0.346, 18.041], [8.802, 7.801, 19.67], [3.773, 4.128, 22.055], [7.272, 4.126, 22.064], [3.883, 6.72, 19.714], [2.029, 6.614, 23.828], [3.442, 8.591, 19.279], [0.27, 4.13, 22.067], [7.27, 2.653, 23.45], [1.86, 5.221, 16.045], [8.123, 6.329, 15.039], [9.02, 6.614, 23.835], [1.746, 7.251, 16.747], [0.182, 1.443, 19.731], [2.044, 0.795, 20.092], [5.158, 9.397, 16.542], [1.988, 5.86, 20.235], [2.024, 3.806, 23.875], [7.274, 1.401, 21.864], [5.001, 9.498, 18.508], [3.778, 6.656, 21.869], [0.262, 1.404, 21.869], [0.29, 5.553, 18.079], [5.523, 5.245, 22.352], [0.268, 9.376, 22.07], [7.273, 6.654, 21.873], [9.178, 3.865, 16.389], [3.769, 9.376, 22.063], [9.018, 3.805, 23.883], [9.196, 9.346, 18.47], [3.41, 4.963, 14.711], [3.772, 7.907, 23.456], [0.159, 6.715, 19.739], [0.27, 7.909, 23.463], [9.02, 5.246, 22.359], [5.855, 7.705, 19.002], [5.521, 1.362, 23.816], [7.27, 7.906, 23.46], [3.769, 1.401, 21.864], [9.091, 0.072, 20.227], [7.272, 9.373, 22.065], [5.522, 6.612, 23.829], [4.59, 2.244, 16.0], [0.269, 2.658, 23.453], [4.03, 0.872, 17.958], [5.521, 10.49, 22.346], [0.272, 6.656, 21.878], [9.018, 9.057, 23.887], [2.019, 10.493, 22.352], [5.518, 3.804, 23.876], [7.203, 6.377, 19.63], [5.826, 2.548, 19.361], [0.62, 3.091, 18.703], [9.118, 5.334, 20.191], [2.018, 1.366, 23.82], [9.018, 10.493, 22.353], [7.212, 1.282, 19.705], [2.023, 5.246, 22.353], [8.89, 3.83, 13.796], [9.016, 1.363, 23.826], [3.585, 0.691, 15.092], [5.488, 5.501, 20.272], [10.453, 4.863, 14.913], [6.986, 10.033, 15.688], [4.039, 3.026, 14.17], [5.833, 8.56, 14.293], [1.852, 0.65, 16.778], [8.974, 6.68, 12.173], [2.218, 2.056, 13.828], [8.496, 8.696, 14.241], [7.219, 7.443, 13.15], [1.708, 4.046, 13.849], [7.304, 10.366, 18.174], [2.141, 4.276, 17.999], [7.183, 4.248, 15.415], [8.761, 2.515, 19.386], [0.9, 1.334, 15.029], [8.413, 0.09, 11.673], [3.86, 8.974, 14.793], [3.317, 7.007, 15.029], [3.096, 6.232, 17.938], [6.604, 8.822, 11.866], [4.967, 4.349, 15.994], [2.366, 9.057, 16.308]]}, "structure_after_r2SCAN": {"cell_angstrom": [10.5, 10.5, 29.0], "elements": "O Si O Si O O Si Si O Si O Si O O O O Si O O O O Si Si O O O Si O O O O O Si O O O O Si O O O O Si O O Si Si Si O O O Si O O Si O O O O O O Si Si O O O O O Si Si Si Si O O O O O Hf O Hf O Hf O O O O Hf O O O Hf O O O Hf Hf O O O O O Hf O O O Hf O O O O O Hf Hf Hf Hf Hf Hf O O Hf O O O O Hf Hf O Hf O O Hf O Hf O O O O Hf Hf Hf O O O O Y Y O O Y O Zr O Zr O O Zr Y O O O Zr O O O O O", "tags": "1100011110000011101010000110011010101000100101000000110010011111111111001212111211112212122112111112212212221221121221222122121222221111221212111111111111111111111111", "positions_angstrom": [[5.299, 3.604, 11.397], [6.38, 2.469, 11.022], [5.775, 4.204, 5.373], [0.482, 7.724, 6.017], [7.397, 4.171, 7.383], [2.763, 4.22, 9.952], [6.92, 10.243, 11.202], [9.131, 7.72, 15.4], [9.498, 4.267, 11.226], [7.151, 4.893, 5.936], [1.87, 5.605, 8.252], [2.647, 4.184, 8.262], [4.549, 8.046, 6.275], [10.038, 4.964, 7.248], [6.849, 2.603, 9.474], [1.093, 5.702, 11.715], [5.943, 7.136, 9.656], [0.224, 9.252, 5.472], [7.48, 7.684, 9.568], [6.677, 8.81, 7.387], [7.587, 2.739, 12.031], [1.114, 0.074, 5.925], [10.056, 5.0, 5.617], [2.691, 8.866, 8.178], [0.391, 0.531, 7.293], [2.865, 2.874, 16.72], [5.283, 5.098, 11.981], [0.072, 7.45, 7.592], [1.223, 1.496, 5.144], [10.092, 6.168, 9.687], [0.509, 10.045, 11.688], [8.544, 4.627, 5.113], [3.251, 8.407, 9.656], [0.797, 4.043, 5.137], [2.478, 1.191, 12.104], [3.434, 2.932, 5.428], [6.872, 10.237, 9.587], [5.918, 7.465, 6.906], [4.088, 4.281, 7.527], [10.306, 6.548, 5.135], [0.167, 7.194, 15.488], [8.363, 1.619, 7.478], [0.286, 5.98, 8.273], [10.114, 1.958, 12.184], [2.669, 10.062, 5.978], [9.077, 3.2, 12.345], [9.507, 0.617, 8.1], [7.537, 9.067, 8.733], [5.611, 6.534, 8.198], [2.092, 7.518, 5.965], [8.942, 9.605, 8.205], [4.738, 3.371, 6.331], [5.896, 0.982, 11.491], [9.884, 1.045, 9.655], [7.131, 2.637, 7.868], [1.788, 3.089, 7.39], [8.722, 8.626, 16.701], [5.706, 2.26, 7.101], [6.842, 6.506, 5.969], [6.043, 5.54, 13.353], [4.869, 8.34, 9.771], [9.902, 0.633, 11.242], [2.53, 5.532, 10.965], [5.893, 6.087, 10.859], [3.666, 5.412, 12.209], [2.803, 6.945, 10.221], [2.748, 9.305, 13.204], [2.775, 9.591, 10.583], [2.133, 10.126, 11.948], [10.001, 5.795, 11.25], [1.808, 2.898, 5.753], [3.081, 8.616, 6.612], [5.665, 0.233, 20.24], [2.214, 9.231, 23.902], [6.69, 1.893, 15.724], [5.714, 9.229, 23.898], [7.727, 5.343, 18.073], [9.432, 4.285, 18.354], [0.699, 8.234, 18.317], [3.965, 2.832, 23.464], [3.497, 3.687, 19.386], [4.155, 1.924, 19.768], [10.698, 0.432, 18.079], [8.99, 7.928, 19.681], [3.967, 4.301, 22.073], [7.466, 4.3, 22.082], [4.068, 6.845, 19.714], [2.223, 6.788, 23.846], [3.664, 8.718, 19.3], [0.464, 4.304, 22.085], [7.464, 2.827, 23.468], [2.007, 5.272, 16.052], [8.235, 6.39, 15.055], [9.214, 6.787, 23.853], [1.884, 7.302, 16.744], [0.367, 1.554, 19.748], [2.227, 0.897, 20.136], [5.327, 9.494, 16.534], [2.182, 6.003, 20.259], [2.218, 3.98, 23.894], [7.468, 1.575, 21.882], [5.22, 9.612, 18.506], [3.973, 6.829, 21.888], [0.457, 1.578, 21.887], [0.493, 5.663, 18.104], [5.717, 5.418, 22.37], [0.462, 9.55, 22.088], [7.467, 6.828, 21.891], [9.345, 3.968, 16.416], [3.963, 9.549, 22.081], [9.212, 3.978, 23.902], [9.368, 9.454, 18.467], [3.553, 5.001, 14.712], [3.966, 8.08, 23.474], [0.352, 6.845, 19.755], [0.464, 8.083, 23.481], [9.214, 5.419, 22.378], [6.071, 7.819, 18.961], [5.716, 1.535, 23.834], [7.465, 8.08, 23.478], [3.963, 1.574, 21.882], [9.275, 0.193, 20.236], [7.467, 9.547, 22.084], [5.716, 6.785, 23.847], [4.746, 2.3, 15.995], [0.463, 2.831, 23.472], [4.197, 0.966, 17.972], [5.715, 10.663, 22.365], [0.466, 6.83, 21.896], [9.212, 9.231, 23.906], [2.213, 10.667, 22.371], [5.712, 3.977, 23.894], [7.394, 6.505, 19.636], [6.012, 2.648, 19.344], [0.809, 3.182, 18.703], [9.323, 5.467, 20.207], [2.213, 1.539, 23.838], [9.213, 10.667, 22.372], [7.404, 1.403, 19.715], [2.218, 5.42, 22.372], [9.007, 3.845, 13.814], [9.211, 1.536, 23.845], [3.733, 0.741, 15.09], [5.678, 5.65, 20.29], [10.598, 4.91, 14.879], [7.163, 10.12, 15.678], [4.19, 3.07, 14.166], [5.952, 8.605, 14.3], [2.033, 0.695, 16.817], [9.029, 6.674, 12.187], [2.369, 2.063, 13.856], [8.607, 8.734, 14.226], [7.293, 7.478, 13.168], [1.846, 4.062, 13.877], [7.488, 10.479, 18.169], [2.327, 4.357, 17.989], [7.342, 4.296, 15.46], [8.953, 2.644, 19.415], [1.053, 1.333, 15.061], [8.442, 0.064, 11.646], [3.985, 9.03, 14.797], [3.447, 7.05, 15.022], [3.258, 6.331, 17.947], [6.627, 8.806, 11.844], [5.122, 4.392, 16.002], [2.534, 9.106, 16.332]]}, "run_times": ["melt and quench of 2 cells with the learned potential PET-MAD, 64 runs (166 atoms): 2,063 to 6,118 s each on 4 vCPUs (AMD EPYC, Intel Xeon).", "r²SCAN relaxation, 128 runs (166 atoms): 125 to 1,102 s each on 16 vCPUs (AMD EPYC, Intel Xeon).", "HSE06 single point, 4 runs (166 atoms): 423 to 1,475 s each on 16 vCPUs (AMD EPYC, Intel Xeon)."]}